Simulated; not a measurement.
{"material": "monolayer h-BN on MoSi₂(110)", "family": "monolayer boron nitride on conductors", "design": {"channel": "h-BN", "contact": "MoSi2", "face": null}, "system": "monolayer h-BN on MoSi₂(110)", "channel": "h-BN", "contact": "MoSi₂", "contact_structure": "C11b", "contact_face": "(110)", "method": "One unstrained sheet on a slab of the contact, relaxed in r²SCAN+rVV10 by our DFT code, with 0.1 eV of Gaussian smearing, from a structure that the learned potential PET-MAD had chosen and relaxed. The free sheet's HSE06 band edges, with spin–orbit shifts from r²SCAN in VASP, are placed by the electrostatic potential at the sheet's innermost atoms. The values are the cells' weighted mean.", "check_against_measurements": {"summary": "Against published spectra on nine clean conductors (graphite, and faces of Cu, Ni, Pt, Ir, Rh and Ru, such as those of Fernandez et al.), the hole barriers were all too low, by 0.49 eV on average. The change from one contact to another was 0.40 eV off (root mean square), against 0.93 for predicting no change, or 0.39 against 0.52 without Ni. Rh counts at the upper of its two bands, and Ru at an upper band that was read by eye from a figure of Brugger et al. (2008). With the value that they state, the change is 1.14 eV off, against 1.44. A tenth measured contact gave no result. The other properties, the metallic compounds and the layered conductors but graphite weren't compared. These figures are from single relaxations, with no second start close to the contact.", "properties": {"hole barrier": {"bar": "missed, with an error in a change of 1.14 eV if Ru counts at its source's own value, against a bar of 0.40 and 1.44 for predicting no change, though the least resolved change rests on the 0.40 eV that its upper band gives", "least_change_taken_as_resolved": "0.4 eV"}}}, "known_limit": "A grown sheet's large moiré, with its tightly and loosely bound regions, isn't represented. Free h-BN's calculated conduction edge lies at Γ and near the vacuum level, so it is probably a diffuse state outside the sheet, which a contact would move. It was shifted rigidly all the same. The barrier to the sheet's own band at K is about 0.5 eV higher.", "limits": "This is an ideal, clean and static contact to an undoped sheet, unlike a metal that is evaporated straight onto one. The free sheet's edges are moved rigidly, which leaves out the contact's screening of the gap and the mixing of their states. Barriers read from transistors can be far lower. Only pure Fe, Co and Ni have spin, and no charge density wave is looked for, though a contact's free top layer can relax into one. The sheet can shift one thin slab's work function by up to about 0.3 eV.", "definitions": "The electron barrier is the sheet's conduction edge less the Fermi level, and the hole barrier the Fermi level less its valence edge. The spacing is between the two facing planes of atoms. The work of separation parts the two without letting either relax.", "free_sheet": {"structure": "honeycomb", "lattice_A": [2.499, 2.499], "ionisation_energy_eV": 6.576, "electron_affinity_eV": 0.955}, "values": {"electron_barrier_eV": 2.586, "hole_barrier_eV": 3.035, "work_function_of_slab_underside_eV": 4.19, "vacuum_level_change_on_adding_sheet_eV": -0.552, "rigid_work_of_separation_J_per_m2": 0.37, "spacing_between_outer_planes_A": 3.538}, "cells": [{"contact_thickness": "4 planes", "contact_strains": [-0.0007, -0.0032], "area_A2": 70.33, "weight": 0.5, "values": {"electron_barrier_eV": 2.603, "hole_barrier_eV": 3.018, "work_function_of_slab_underside_eV": 4.203, "vacuum_level_change_on_adding_sheet_eV": -0.549, "rigid_work_of_separation_J_per_m2": 0.369, "spacing_between_outer_planes_A": 3.54}, "largest_force_eV_per_A": 0.018, "structure_from_learned_potential": {"cell_A": [[-2.499, 8.658, 0.0], [-6.249, -6.494, 0.0], [0.0, 0.0, 24.061]], "symbols": ["B", "N", "B", "N", "B", "N", "B", "N", "B", "N", "B", "N", "B", "N", "B", "N", "B", "N", "B", "N", "B", "N", "B", "N", "B", "N", "Mo", "Mo", "Mo", "Mo", "Si", "Si", "Si", "Si", "Si", "Si", "Si", "Si", "Mo", "Mo", "Mo", "Mo", "Si", "Si", "Si", "Si", "Si", "Si", "Si", "Si", "Mo", "Mo", "Mo", "Mo", "Si", "Si", "Si", "Si", "Si", "Si", "Si", "Si", "Mo", "Mo", "Mo", "Mo", "Si", "Si", "Si", "Si", "Si", "Si", "Si", "Si"], "positions_A": [[-10.605, -2.515, 17.058], [-10.604, -1.069, 17.048], [-11.854, -0.344, 17.04], [-11.855, 1.1, 17.036], [-13.105, 1.814, 16.975], [-13.104, 3.261, 16.843], [-9.355, -0.348, 17.054], [-9.356, 1.094, 17.047], [-10.607, 1.82, 17.048], [-10.604, 3.263, 17.036], [-11.851, 3.984, 16.973], [-11.858, 5.423, 17.05], [-8.103, 1.816, 17.046], [-8.107, 3.261, 17.058], [-9.356, 3.984, 17.058], [-9.352, 5.426, 17.048], [-10.608, 6.145, 17.042], [-10.606, 7.591, 17.042], [-5.609, 1.819, 16.973], [-5.608, 3.258, 17.044], [-6.856, 3.979, 17.061], [-6.856, 5.423, 17.054], [-8.103, 6.146, 17.06], [-8.103, 7.588, 17.049], [-9.352, 8.311, 17.05], [-9.352, 9.753, 17.036], [-1.251, 4.328, 13.679], [-4.372, 1.083, 13.69], [0.004, -0.001, 13.682], [-3.122, -3.244, 13.681], [-3.139, 6.151, 13.738], [-6.267, 2.917, 13.755], [-1.891, 1.822, 13.752], [-5.02, -1.425, 13.748], [-2.476, -0.744, 13.761], [-5.604, -3.981, 13.743], [-3.724, 3.593, 13.76], [-6.849, 0.349, 13.764], [-5.936, -0.541, 11.502], [-2.812, 2.706, 11.502], [-7.186, 3.788, 11.502], [-1.562, -1.623, 11.502], [-7.821, 1.273, 11.518], [-4.697, 4.52, 11.518], [-6.572, -3.056, 11.518], [-3.447, 0.191, 11.518], [-0.927, 0.892, 11.518], [-4.051, -2.355, 11.518], [-2.176, 5.221, 11.518], [-5.301, 1.974, 11.518], [-4.374, 1.082, 9.266], [-1.25, 4.329, 9.266], [-3.124, -3.247, 9.266], [0.0, 0.0, 9.266], [-6.259, 2.896, 9.234], [-3.135, 6.143, 9.234], [-5.01, -1.433, 9.234], [-1.885, 1.814, 9.234], [-5.613, -3.979, 9.234], [-2.489, -0.732, 9.234], [-6.863, 0.35, 9.234], [-3.738, 3.597, 9.234], [-2.812, 2.706, 7.076], [-5.936, -0.541, 7.076], [-1.562, -1.623, 7.076], [-4.686, -4.87, 7.076], [-4.697, 4.52, 7.0], [-7.821, 1.273, 7.0], [-3.447, 0.191, 7.0], [-6.572, -3.056, 7.0], [-4.051, -2.355, 7.0], [-0.927, 0.892, 7.0], [-5.301, 1.974, 7.0], [-2.176, 5.221, 7.0]]}, "structure_after_dft": {"cell_A": [[-2.499, 8.658, 0.0], [-6.249, -6.494, 0.0], [0.0, 0.0, 24.061]], "symbols": ["B", "N", "B", "N", "B", "N", "B", "N", "B", "N", "B", "N", "B", "N", "B", "N", "B", "N", "B", "N", "B", "N", "B", "N", "B", "N", "Mo", "Mo", "Mo", "Mo", "Si", "Si", "Si", "Si", "Si", "Si", "Si", "Si", "Mo", "Mo", "Mo", "Mo", "Si", "Si", "Si", "Si", "Si", "Si", "Si", "Si", "Mo", "Mo", "Mo", "Mo", "Si", "Si", "Si", "Si", "Si", "Si", "Si", "Si", "Mo", "Mo", "Mo", "Mo", "Si", "Si", "Si", "Si", "Si", "Si", "Si", "Si"], "positions_A": [[-10.601, -2.51, 17.199], [-10.601, -1.066, 17.202], [-11.85, -0.343, 17.193], [-11.85, 1.1, 17.189], [-13.1, 1.818, 17.155], [-13.1, 3.263, 17.094], [-9.351, -0.344, 17.197], [-9.351, 1.099, 17.208], [-10.6, 1.821, 17.186], [-10.601, 3.265, 17.185], [-11.849, 3.987, 17.152], [-11.852, 5.428, 17.213], [-8.1, 1.82, 17.2], [-8.102, 3.263, 17.21], [-9.351, 3.985, 17.195], [-9.351, 5.429, 17.194], [-10.603, 6.148, 17.198], [-10.601, 7.592, 17.196], [-5.604, 1.821, 17.15], [-5.603, 3.262, 17.192], [-6.852, 3.984, 17.193], [-6.851, 5.428, 17.196], [-8.101, 6.15, 17.199], [-8.1, 7.592, 17.211], [-9.349, 8.313, 17.191], [-9.351, 9.755, 17.19], [-1.248, 4.331, 13.603], [-4.373, 1.084, 13.614], [-0.001, -0.001, 13.605], [-3.125, -3.248, 13.604], [-3.148, 6.155, 13.658], [-6.273, 2.909, 13.671], [-1.899, 1.829, 13.673], [-5.022, -1.419, 13.669], [-2.477, -0.747, 13.672], [-5.601, -3.992, 13.663], [-3.724, 3.585, 13.671], [-6.848, 0.339, 13.673], [-5.936, -0.541, 11.413], [-2.812, 2.706, 11.413], [-7.186, 3.788, 11.413], [-1.562, -1.623, 11.413], [-7.821, 1.273, 11.444], [-4.697, 4.52, 11.444], [-6.572, -3.056, 11.444], [-3.447, 0.191, 11.444], [-0.927, 0.892, 11.444], [-4.051, -2.355, 11.444], [-2.176, 5.221, 11.444], [-5.301, 1.974, 11.444], [-4.374, 1.082, 9.178], [-1.25, 4.329, 9.178], [-3.124, -3.247, 9.178], [0.0, 0.0, 9.178], [-6.259, 2.896, 9.147], [-3.135, 6.143, 9.147], [-5.01, -1.433, 9.147], [-1.885, 1.814, 9.147], [-5.613, -3.979, 9.147], [-2.489, -0.732, 9.147], [-6.863, 0.35, 9.147], [-3.738, 3.597, 9.147], [-2.812, 2.706, 6.989], [-5.936, -0.541, 6.989], [-1.562, -1.623, 6.989], [-4.686, -4.87, 6.989], [-4.697, 4.52, 6.917], [-7.821, 1.273, 6.917], [-3.447, 0.191, 6.917], [-6.572, -3.056, 6.917], [-4.051, -2.355, 6.917], [-0.927, 0.892, 6.917], [-5.301, 1.974, 6.917], [-2.176, 5.221, 6.917]]}}, {"contact_thickness": "5 planes", "contact_strains": [-0.0007, -0.0032], "area_A2": 70.33, "weight": 0.5, "values": {"electron_barrier_eV": 2.569, "hole_barrier_eV": 3.051, "work_function_of_slab_underside_eV": 4.177, "vacuum_level_change_on_adding_sheet_eV": -0.555, "rigid_work_of_separation_J_per_m2": 0.372, "spacing_between_outer_planes_A": 3.535}, "largest_force_eV_per_A": 0.015, "structure_from_learned_potential": {"cell_A": [[-2.499, 8.658, 0.0], [-6.249, -6.494, 0.0], [0.0, 0.0, 26.343]], "symbols": ["B", "N", "B", "N", "B", "N", "B", "N", "B", "N", "B", "N", "B", "N", "B", "N", "B", "N", "B", "N", "B", "N", "B", "N", "B", "N", "Mo", "Mo", "Mo", "Mo", "Si", "Si", "Si", "Si", "Si", "Si", "Si", "Si", "Mo", "Mo", "Mo", "Mo", "Si", "Si", "Si", "Si", "Si", "Si", "Si", "Si", "Mo", "Mo", "Mo", "Mo", "Si", "Si", "Si", "Si", "Si", "Si", "Si", "Si", "Mo", "Mo", "Mo", "Mo", "Si", "Si", "Si", "Si", "Si", "Si", "Si", "Si", "Mo", "Mo", "Mo", "Mo", "Si", "Si", "Si", "Si", "Si", "Si", "Si", "Si"], "positions_A": [[-10.6, -2.518, 19.341], [-10.598, -1.073, 19.332], [-11.848, -0.348, 19.324], [-11.85, 1.096, 19.321], [-13.099, 1.811, 19.264], [-13.099, 3.257, 19.138], [-9.35, -0.351, 19.34], [-9.35, 1.091, 19.331], [-10.601, 1.816, 19.332], [-10.599, 3.26, 19.32], [-11.846, 3.98, 19.261], [-11.852, 5.419, 19.335], [-8.098, 1.812, 19.329], [-8.102, 3.257, 19.339], [-9.35, 3.98, 19.34], [-9.346, 5.422, 19.331], [-10.602, 6.142, 19.325], [-10.601, 7.588, 19.325], [-5.604, 1.815, 19.261], [-5.602, 3.255, 19.327], [-6.851, 3.975, 19.343], [-6.85, 5.419, 19.336], [-8.097, 6.142, 19.342], [-8.097, 7.584, 19.333], [-9.347, 8.307, 19.333], [-9.347, 9.749, 19.321], [-1.25, 4.328, 15.948], [-4.371, 1.082, 15.958], [0.004, -0.001, 15.951], [-3.123, -3.244, 15.95], [-3.14, 6.151, 16.02], [-6.267, 2.916, 16.036], [-1.891, 1.822, 16.033], [-5.02, -1.425, 16.028], [-2.476, -0.745, 16.044], [-5.604, -3.981, 16.025], [-3.724, 3.593, 16.042], [-6.848, 0.349, 16.047], [-5.936, -0.541, 13.769], [-2.812, 2.706, 13.769], [-7.186, 3.788, 13.769], [-1.562, -1.623, 13.769], [-7.821, 1.273, 13.791], [-4.697, 4.52, 13.791], [-6.572, -3.056, 13.791], [-3.447, 0.191, 13.791], [-0.927, 0.892, 13.791], [-4.051, -2.355, 13.791], [-2.176, 5.221, 13.791], [-5.301, 1.974, 13.791], [-4.374, 1.082, 11.522], [-1.25, 4.329, 11.522], [-3.124, -3.247, 11.522], [0.0, 0.0, 11.522], [-6.259, 2.896, 11.516], [-3.135, 6.143, 11.516], [-5.01, -1.433, 11.516], [-1.885, 1.814, 11.516], [-5.613, -3.979, 11.516], [-2.489, -0.732, 11.516], [-6.863, 0.35, 11.516], [-3.738, 3.597, 11.516], [-2.812, 2.706, 9.278], [-5.936, -0.541, 9.278], [-1.562, -1.623, 9.278], [-4.686, -4.87, 9.278], [-4.697, 4.52, 9.242], [-7.821, 1.273, 9.242], [-3.447, 0.191, 9.242], [-6.572, -3.056, 9.242], [-4.051, -2.355, 9.242], [-0.927, 0.892, 9.242], [-5.301, 1.974, 9.242], [-2.176, 5.221, 9.242], [-1.25, 4.329, 7.085], [-4.374, 1.082, 7.085], [0.0, 0.0, 7.085], [-3.124, -3.247, 7.085], [-3.135, 6.143, 7.0], [-6.259, 2.896, 7.0], [-1.885, 1.814, 7.0], [-5.01, -1.433, 7.0], [-2.489, -0.732, 7.0], [-5.613, -3.979, 7.0], [-3.738, 3.597, 7.0], [-6.863, 0.35, 7.0]]}, "structure_after_dft": {"cell_A": [[-2.499, 8.658, 0.0], [-6.249, -6.494, 0.0], [0.0, 0.0, 26.343]], "symbols": ["B", "N", "B", "N", "B", "N", "B", "N", "B", "N", "B", "N", "B", "N", "B", "N", "B", "N", "B", "N", "B", "N", "B", "N", "B", "N", "Mo", "Mo", "Mo", "Mo", "Si", "Si", "Si", "Si", "Si", "Si", "Si", "Si", "Mo", "Mo", "Mo", "Mo", "Si", "Si", "Si", "Si", "Si", "Si", "Si", "Si", "Mo", "Mo", "Mo", "Mo", "Si", "Si", "Si", "Si", "Si", "Si", "Si", "Si", "Mo", "Mo", "Mo", "Mo", "Si", "Si", "Si", "Si", "Si", "Si", "Si", "Si", "Mo", "Mo", "Mo", "Mo", "Si", "Si", "Si", "Si", "Si", "Si", "Si", "Si"], "positions_A": [[-10.595, -2.513, 19.481], [-10.595, -1.069, 19.486], [-11.844, -0.346, 19.475], [-11.843, 1.097, 19.47], [-13.094, 1.815, 19.435], [-13.094, 3.26, 19.373], [-9.345, -0.347, 19.481], [-9.344, 1.096, 19.492], [-10.594, 1.818, 19.468], [-10.595, 3.262, 19.466], [-11.842, 3.984, 19.432], [-11.846, 5.425, 19.494], [-8.094, 1.817, 19.483], [-8.096, 3.26, 19.493], [-9.345, 3.982, 19.478], [-9.345, 5.426, 19.477], [-10.597, 6.145, 19.48], [-10.595, 7.589, 19.479], [-5.598, 1.818, 19.43], [-5.597, 3.259, 19.473], [-6.846, 3.981, 19.476], [-6.844, 5.425, 19.479], [-8.094, 6.148, 19.482], [-8.093, 7.589, 19.492], [-9.343, 8.31, 19.472], [-9.344, 9.752, 19.471], [-1.249, 4.331, 15.886], [-4.373, 1.084, 15.899], [-0.001, -0.001, 15.889], [-3.125, -3.248, 15.888], [-3.147, 6.154, 15.948], [-6.273, 2.908, 15.96], [-1.898, 1.828, 15.961], [-5.022, -1.42, 15.958], [-2.477, -0.746, 15.961], [-5.602, -3.992, 15.951], [-3.725, 3.586, 15.959], [-6.849, 0.339, 15.961], [-5.936, -0.541, 13.696], [-2.812, 2.706, 13.696], [-7.186, 3.788, 13.696], [-1.562, -1.623, 13.696], [-7.821, 1.273, 13.729], [-4.697, 4.52, 13.729], [-6.572, -3.056, 13.729], [-3.447, 0.191, 13.729], [-0.927, 0.892, 13.729], [-4.051, -2.355, 13.729], [-2.176, 5.221, 13.729], [-5.301, 1.974, 13.729], [-4.374, 1.082, 11.454], [-1.25, 4.329, 11.454], [-3.124, -3.247, 11.454], [0.0, 0.0, 11.454], [-6.259, 2.896, 11.45], [-3.135, 6.143, 11.45], [-5.01, -1.433, 11.45], [-1.885, 1.814, 11.45], [-5.613, -3.979, 11.45], [-2.489, -0.732, 11.45], [-6.863, 0.35, 11.45], [-3.738, 3.597, 11.45], [-2.812, 2.706, 9.208], [-5.936, -0.541, 9.208], [-1.562, -1.623, 9.208], [-4.686, -4.87, 9.208], [-4.697, 4.52, 9.174], [-7.821, 1.273, 9.174], [-3.447, 0.191, 9.174], [-6.572, -3.056, 9.174], [-4.051, -2.355, 9.174], [-0.927, 0.892, 9.174], [-5.301, 1.974, 9.174], [-2.176, 5.221, 9.174], [-1.25, 4.329, 7.018], [-4.374, 1.082, 7.018], [0.0, 0.0, 7.018], [-3.124, -3.247, 7.018], [-3.135, 6.143, 6.941], [-6.259, 2.896, 6.941], [-1.885, 1.814, 6.941], [-5.01, -1.433, 6.941], [-2.489, -0.732, 6.941], [-5.613, -3.979, 6.941], [-3.738, 3.597, 6.941], [-6.863, 0.35, 6.941]]}}], "notes_on_the_results": {"notes": ["in the first cell, a second start, pressed to 2.2 Å from the contact, found no lower minimum close to it", "in the second cell, a second start, pressed to 2.2 Å from the contact, found no lower minimum close to it"]}, "run_times": ["starting structure from the learned potential PET-MAD, 2 runs (74 to 86 atoms): 48 to 72 s each on 16 vCPUs (AMD EPYC).", "r²SCAN+rVV10 relaxation in our DFT code, 6 runs (74 to 86 atoms): 182 to 1,328 s each on 16 vCPUs (AMD EPYC, Intel Xeon).", "r²SCAN+rVV10 single point in our DFT code, 2 runs (74 to 86 atoms): 66 to 67 s each on 60 vCPUs (AMD EPYC).", "r²SCAN+rVV10 single points on the whole and its two parts in our DFT code, 2 runs (74 to 86 atoms): 94 to 143 s each on 16 vCPUs (AMD EPYC)."]}